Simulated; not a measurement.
{"formula": "SiO2", "space_group": "I-43m", "property": "Bader charges", "method": {"name": "r²SCAN, with Bader's analysis of the density", "program": "our DFT code", "known_error": "In our tests on over 100 crystals, our DFT code's and VASP's mean charges of an element differed by 0.01 e in the median, and by about 0.3 e at most, in perchlorates, where our DFT code's match a calculation with all the electrons."}, "notes": ["A Bader charge is not an oxidation state: in a salt it's usually smaller, and in an alloy it also counts how the atoms share the space.", "Our own script averages the atoms' charges, and gives any maximum of the density on a bond between two like atoms of a non-metal or metalloid to those atoms.", "The remaining notes are on the crystal's structure and ground state.", "The gap in r²SCAN is typically 20 to 30% too narrow, by our tests."], "caution": "The crystal's structure or ground state is in some doubt; see the notes after the results.", "values": {"mean_charges_e": {"Si": 3.37, "O": -1.68}, "mean_basin_volumes_Å3": {"Si": 2.7, "O": 18.5}}, "structure": {"cell": {"a": 8.774}, "sites": [["Si", "12d", 0.25, 0.5, 0], ["O", "24g", 0.1452, 0.1452, 0.4597]], "relaxed_in": "r²SCAN", "starting_structure": "a calculated one from the Materials Project"}, "ground_state": {"method": "r²SCAN", "program": "our DFT code", "energy_above_hull_meV_per_atom": 16, "magnetic_order": "none"}, "notes_on_the_results": {"notes": ["The basins leave out 30% of the cell, where the density is under 0.001 electrons per bohr³.", "The remaining notes are on the crystal's structure and ground state.", "The crystal lies 16 meV per atom above another structure of this formula, a measured one (COD 9005017) in space group P3_221."]}, "run_times": {"this_property": ["Our DFT code, r²SCAN single point with Bader charges (18 atoms, 5×5×5 k-mesh): 22 s on 4 vCPUs (AMD EPYC)."]}}